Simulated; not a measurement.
{"formula": "InSn4S5", "space_group": "I4/m", "property": "orbital make-up of the electronic states", "method": {"name": "r²SCAN, with Löwdin's projections of the states", "program": "our DFT code", "known_error": "In our tests on 61 crystals, our DFT code and VASP agreed within 0.05 eV on a centre and 1 point on a share nine times in ten, but another choice of orbitals often changes a share by 10 to 60% of itself, and typically moves a centre by 0.1 eV, or by 0.3 for an early metal's d and 0.7 for a metal's p."}, "notes": ["Our DFT code projects the states on free atoms' orbitals, made orthogonal by Löwdin's method, and our own script averages over energy, so counts and shares are approximate.", "A shell's centre is the mean energy of the middle 80% of its filled states, over all its element's atoms, and its marks are the means around their 10% and 90% points. Its count includes its share of the bonds, so a formally empty shell has one too.", "Energies are from the Fermi level, and states are counted down to −17 eV. A shell may have gaps between its marks, so its centre is a mean and needn't be a level. Weight in a distant band can pull a mark far out, and the centre too.", "Densities of states are of both spins, and are converged to about 5%, except beside narrow peaks and in dips. Those at the Fermi level are averaged over about 0.1 eV, so beside a steep edge they take in its tail.", "The rest of the states lies in shells that aren't named, such as most elements' outer s, or in no orbital, as between the atoms.", "These states are calculated without spin–orbit coupling, which would split In 5p and Sn 5p."], "structure": {"cell": {"a": 9.155, "c": 5.769}, "sites": [["In", "2a", 0, 0, 0], ["Sn", "8h", 0.2014, 0.3969, 0], ["S", "2b", 0, 0, 0.5], ["S", "8h", 0.1041, 0.7087, 0]], "relaxed_in": "r²SCAN", "starting_structure": "a calculated one from the Alexandria database"}, "values": {"filled_shells": {"In 5s": {"electrons_per_atom": 1.4, "centre_eV": -4.39, "lower_mark_eV": -9.0, "upper_mark_eV": -0.2}, "In 5p": {"electrons_per_atom": 1.3, "centre_eV": null, "lower_mark_eV": null, "upper_mark_eV": -2.1}, "Sn 5s": {"electrons_per_atom": 1.9, "centre_eV": -6.21, "lower_mark_eV": -9.4, "upper_mark_eV": -1.3}, "Sn 5p": {"electrons_per_atom": 1.6, "centre_eV": null, "lower_mark_eV": null, "upper_mark_eV": -1.5}, "S 3p": {"electrons_per_atom": 4.6, "centre_eV": -3.9, "lower_mark_eV": -7.0, "upper_mark_eV": -1.6}}, "states_at_the_fermi_level_per_eV_per_atom": 0.17, "mean_states_per_eV_per_atom_in_ranges_from_the_fermi_level": {"−1.5 to 0 eV": 0.3, "−0.3 to 0 eV": 0.17, "0 to 0.3 eV": 0.18, "0 to 1.5 eV": 0.27}, "shares_at_the_fermi_level_percent": {"In 5s": 32, "S 3p": 31, "Sn 5p": 19, "Sn 5s": 5, "In 5p": 5, "the rest": 7}, "states_at_the_fermi_level_per_eV_per_atom_of_its_element": {"In 5s": 0.53, "In 5p": 0.08, "Sn 5s": 0.023, "Sn 5p": 0.08, "S 3p": 0.1}}, "ground_state": {"method": "r²SCAN", "program": "our DFT code", "energy_above_hull_meV_per_atom": 128, "magnetic_order": "none"}, "notes_on_the_results": {"notes": ["Part of In 5p lies far down, among the s bands, which pull its lower mark down to −14.1 eV, and can pull its centre too, which comes out at −6.78 eV, so neither is given as a value.", "Part of Sn 5p lies far down, among the s bands, which pull its lower mark down to −13.7 eV, and can pull its centre too, which comes out at −5.21 eV, so neither is given as a value.", "Within 1.5 eV of the Fermi level the density of states, per eV and atom and averaged over about 0.1 eV, is highest (0.56) at the upper end of that range. Within 1.5 eV of the Fermi level it is lowest (0.067) at +0.60 eV."]}, "run_times": {"this_property": ["Our DFT code, r²SCAN single point with density of states (10 atoms, 7×7×7 k-mesh, 14×14×14 k-mesh for the density of states): 18 s on 16 vCPUs (AMD EPYC)."]}}